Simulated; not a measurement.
{"formula": "Rb2PtI2Cl4", "space_group": "I4/mmm", "property": "orbital make-up of the electronic states", "method": {"name": "r²SCAN+rVV10, with Löwdin's projections of the states", "program": "our DFT code", "known_error": "In our tests on 61 crystals, our DFT code and VASP agreed within 0.05 eV on a centre and 1 point on a share nine times in ten, but another choice of orbitals often changes a share by 10 to 60% of itself, and typically moves a centre by 0.1 eV, or by 0.3 for an early metal's d and 0.7 for a metal's p."}, "notes": ["Our DFT code projects the states on free atoms' orbitals, made orthogonal by Löwdin's method, and our own script averages over energy, so counts and shares are approximate.", "A shell's centre is the mean energy of the middle 80% of its filled states, over all its element's atoms, and its marks are the means around their 10% and 90% points. Its count includes its share of the bonds, so a formally empty shell has one too.", "Energies are from the valence-band top, and states are counted down to −12 eV, or −17 for Rb 4p, I 5p and Cl 3p. A shell may have gaps between its marks, so its centre is a mean and needn't be a level. Weight in a distant band can pull a mark far out, and the centre too.", "The shares of the highest filled and the lowest empty state are means over any states that are degenerate with them. Those within 0.3 eV can differ, since a flatter band nearby can outweigh that state.", "The rest of the states lies in shells that aren't named, such as most elements' outer s, or in no orbital, as between the atoms. Most metals' empty p shells aren't projected on, so their neighbours' counts and shares take in part of that weight.", "These states are calculated without spin–orbit coupling, which would split I 5p, Pt 5d and Rb 4p.", "The remaining notes are on the crystal's structure and ground state.", "With spin–orbit coupling a gap in r²SCAN+rVV10 is usually too narrow, so it needn't be nearer the real one than the gap without."], "caution": "The crystal's structure or ground state is in some doubt; see the notes after the results.", "structure": {"cell": {"a": 7.638, "c": 9.462}, "sites": [["Rb", "4d", 0, 0.5, 0.25], ["Pt", "2a", 0, 0, 0], ["I", "4e", 0, 0, 0.2831], ["Cl", "8h", 0.2163, 0.2163, 0]], "relaxed_in": "r²SCAN+rVV10", "starting_structure": "a calculated one, made by putting other elements into a structure from the Materials Project or the Crystallography Open Database and relaxing it with the learned potential PET-OMat"}, "values": {"filled_shells": {"Rb 4p": {"electrons_per_atom": 6.0, "centre_eV": -9.67, "lower_mark_eV": -9.7, "upper_mark_eV": -9.6}, "Pt 5d": {"electrons_per_atom": 8.3, "centre_eV": -3.67, "lower_mark_eV": -5.4, "upper_mark_eV": -1.0}, "I 5p": {"electrons_per_atom": 5.3, "centre_eV": -1.18, "lower_mark_eV": -4.0, "upper_mark_eV": -0.3}, "Cl 3p": {"electrons_per_atom": 5.5, "centre_eV": -2.53, "lower_mark_eV": -5.0, "upper_mark_eV": -0.9}}, "shares_within_0.3_eV_of_the_valence_band_top_percent": {"I 5p": 73, "Cl 3p": 22, "Pt 5d": 3, "the rest": 1}, "shares_within_0.3_eV_of_the_conduction_band_bottom_percent": {"I 5p": 41, "Pt 5d": 36, "Cl 3p": 16, "the rest": 7}, "shares_of_the_highest_filled_state_percent": {"I 5p": 72, "Cl 3p": 28}, "shares_of_the_lowest_empty_state_percent": {"I 5p": 42, "Pt 5d": 38, "Cl 3p": 12, "the rest": 7}}, "ground_state": {"method": "r²SCAN+rVV10", "program": "our DFT code", "energy_above_hull_meV_per_atom": 20, "magnetic_order": "none"}, "notes_on_the_results": {"notes": ["The highest energy at which Rb 4p holds most of the states is −9.60 eV, and the next band begins 3.85 eV above that.", "The remaining notes are on the crystal's structure and ground state.", "In our tests on compounds of Rh, Ir, Pd, Pt or Au with oxygen or a halogen, so narrow a gap in r²SCAN+rVV10 was typically 45 to 65% narrower than HSE06's, which may itself be too wide."]}, "run_times": {"this_property": ["Our DFT code, r²SCAN+rVV10 single point with density of states (9 atoms, 6×6×6 k-mesh, 10×10×10 k-mesh for the density of states): 16 s on 16 vCPUs (Intel Xeon)."]}}